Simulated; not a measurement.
{"formula": "MgPd9Sn2", "space_group": "P4/mmm", "property": "relaxed structure and formation energy", "method": {"name": "r²SCAN", "program": "dft", "known_error": "On alloys and other crystals with few anions or none in our tests, it missed measured formation enthalpies by 0.05 eV per atom and volumes by 1.5% on average. Its competing phases and elements may have used any of our builds. Put on one zero, their energies agreed within 0.13 meV per atom in nine of ten, but about one magnetic run in fifty ended in another state."}, "notes": ["A learned potential took the relaxation's first steps, and DFT finished it. No distortion of lower symmetry was looked for, except any that an order of spins or orbitals brings, so the crystal may be unstable against one.", "The values with spin–orbit coupling rest on a further run, with no atom moved. All the others leave it out.", "The hull is built from a list of measured and predicted phases of these elements, in the same method. Most of those were relaxed by a learned potential and then loosely by DFT, which in a few left the potential's cell as it was.", "In our tests the cohesive energies of 22 transition metals missed by 0.4 eV per atom on average, and a compound carries its elements' errors in proportion.", "The states at the Fermi level are averaged over about 0.1 eV.", "A label such as Pd1 counts that element's sites, in the structure's order.", "The formation energy is relative to hcp Mg, fcc Pd (ferromagnetic in r²SCAN, unlike the real metal; the moments lower that metal by about 10 meV per Pd atom) and grey Sn.", "Our list of phases has no other structure of this formula, so none was compared.", "r²SCAN puts grey tin, the reference for Sn, about 0.1 eV per atom too far below white tin, the metal (against the real difference in Mehl et al., arXiv:2010.07168). So a metal's formation energy can be about 0.1 eV too high for each Sn atom, as our fit to measured intermetallics also finds, with a wide scatter. That changes its energy above the hull only where elemental Sn is a competing phase."], "structure": {"cell": {"a": 3.993, "c": 11.86}, "sites": [["Mg", "1a", 0, 0, 0], ["Pd", "1c", 0.5, 0.5, 0], ["Pd", "2e", 0, 0.5, 0.5], ["Pd", "2h", 0.5, 0.5, 0.3328], ["Pd", "4i", 0, 0.5, 0.1644], ["Sn", "2g", 0, 0, 0.3297]], "relaxed_in": "r²SCAN", "before_relaxation": {"source": "a calculated one from the Alexandria database", "space_group": "P4/mmm", "cell": {"a": 4.025, "c": 11.989}, "sites": [["Mg", "1a", 0, 0, 0], ["Pd", "1c", 0.5, 0.5, 0], ["Pd", "2e", 0, 0.5, 0.5], ["Pd", "2h", 0.5, 0.5, 0.3327], ["Pd", "4i", 0, 0.5, 0.1642], ["Sn", "2g", 0, 0, 0.3295]]}}, "values": {"formation_energy_eV_per_atom": -0.48, "energy_above_hull_meV_per_atom": 11, "cohesive_energy_eV_per_atom": 4.24, "band_gap_eV": 0.0, "states_at_fermi_level_per_eV_per_atom": 0.63, "unenhanced_sommerfeld_coefficient_mJ_per_K2_per_mol_of_atoms": 1.48, "density_g_per_cm3": 10.71, "volume_Å3_per_atom": 15.76, "magnetic_order": "none", "formation_energy_with_spin_orbit_eV_per_atom": -0.475, "band_gap_with_spin_orbit_eV": 0.0, "states_at_fermi_level_with_spin_orbit_per_eV_per_atom": 0.64, "dimensions_of_bonding": 3, "is_polar": false, "nearest_neighbours_Å": {"Mg–Pd": 2.79, "Pd–Pd": 2.79, "Pd–Sn": 2.8}, "neighbours": {"Mg": "12 Pd (8 at 2.79 and 4 at 2.82 Å) [cuboctahedron]", "Pd1": "8 Pd at 2.79 Å and 4 Mg at 2.82 Å [cuboctahedron]", "Pd2": "8 Pd (4 at 2.81 and 4 at 2.82 Å) and 4 Sn at 2.84 Å [cuboctahedron]", "Pd3": "8 Pd (4 at 2.81 and 4 at 2.82 Å) and 4 Sn at 2.82 Å [cuboctahedron]", "Pd4": "2 Mg at 2.79 Å, 8 Pd (2 at 2.79 and 6 at 2.82 Å) and 2 Sn at 2.80 Å [cuboctahedron]", "Sn": "12 Pd (4 at 2.80, 4 at 2.82 and 4 at 2.84 Å) [cuboctahedron]"}, "shortest_distances_of_other_pairs_Å": {"Mg–Sn": 3.91, "Mg–Mg": 3.99, "Sn–Sn": 3.99}, "lowest_mixture_of_other_formulas": [{"formula": "Pd3Sn", "space_group": "Pm-3m", "share_of_atoms": 0.667, "formation_energy_eV_per_atom": -0.5, "structure_is_from": "the Materials Project"}, {"formula": "MgPd3", "space_group": "I4/mmm", "share_of_atoms": 0.333, "formation_energy_eV_per_atom": -0.471, "structure_is_from": "the Materials Project"}], "energy_above_that_mixture_meV_per_atom": 11}, "notes_on_the_results": {"notes": ["The relaxed crystal is itself among the listed phases, one from Alexandria.", "No lower state came from starting with parallel or opposed spins."]}, "run_times": {"relaxation_and_ground_state": ["The learned potential PET-MAD, first guess at the structure, which DFT may not use (12 atoms): 11 s on 4 vCPUs (AMD EPYC).", "r²SCAN single point, 10 runs (12 atoms): from 10 s (243 k-points, light settings) to 33 s (243 k-points, spin-polarised, light settings) on 4 vCPUs (AMD EPYC), summing to 3.4 min.", "r²SCAN single point, 2 runs (spin-polarised, light settings): 12 s (12 atoms, 243 k-points) and 16 s (24 atoms, 98 k-points) on 16 vCPUs (AMD EPYC).", "r²SCAN relaxation (12 atoms, 196 k-points, 4 steps): 12 s on 16 vCPUs (AMD EPYC).", "r²SCAN single point with band energies (12 atoms, 256 k-points, bands at 126 k-points): 12 s on 16 vCPUs (AMD EPYC).", "r²SCAN single point with density of states (12 atoms, 150 k-points, 1,200-point k-mesh for the density of states): 13 s on 16 vCPUs (AMD EPYC).", "r²SCAN+SOC single point with density of states (12 atoms, 150 k-points, 1,200-point k-mesh for the density of states): 42 s on 16 vCPUs (AMD EPYC).", "Together these used 43 vCPU-minutes."]}}